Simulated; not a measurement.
{"formula": "AuSn6Se3S2", "space_group": "C2/m", "property": "Mössbauer parameters", "of": {"nucleus": "197Au"}, "method": {"name": "r²SCAN+rVV10", "program": "dft", "known_error": "Those of linear gold(I) were 11 to 38% too small, and those of square-planar gold(III) up to 1.9 mm/s off, most of all where the measured one is near zero."}, "notes": ["Spin–orbit coupling is left out, which can move the gradients at and beside Au and Sn. In our tests it moved some heavy elements' by next to nothing, and Bi's in Bi₂Se₃ by over half.", "The line was fitted to shifts from −1.47 to +2.45 mm/s, so one outside that range may be further off."], "values": {"sites": {"Au": {"isomer_shift_mm_per_s": null, "quadrupole_splitting_mm_per_s": 0.35, "Vzz_1e21_V_per_m2": 3.3, "asymmetry": 0.14, "Vzz_axis": "at 49° to its shortest bond (to Sn)"}}}, "structure": {"cell": {"a": 7.126, "b": 12.352, "c": 7.112, "beta": 108.93}, "sites": [["Au", "2a", 0, 0, 0], ["Sn", "4i", 0.244, 0, 0.7605], ["Sn", "8j", 0.2394, 0.1628, 0.2321], ["Se", "2d", 0, 0.5, 0.5], ["Se", "4h", 0, 0.1747, 0.5], ["S", "4g", 0, 0.3358, 0]], "relaxed_in": "r²SCAN+rVV10", "starting_structure": "a calculated one from the Alexandria database"}, "ground_state": {"method": "r²SCAN+rVV10", "program": "dft", "energy_above_hull_meV_per_atom": 79, "magnetic_order": "none"}, "notes_on_the_results": {"notes": ["The parameters are for atoms at rest. Velocities are for the γ ray of 77.3 keV. The splitting has the sign of eQVzz, for the ground level's tabulated quadrupole moment Q of +547 mb (Stone, IAEA, INDC(NDS)-0833, 2021).", "At Au the isomer shift comes out as +4.75 mm/s.", "At Au, a coarser mesh of k-points changes the quadrupole splitting by 0.05 mm/s.", "By Löwdin's projections in the DFT code, Au's d orbitals hold 9.61 electrons, and dxy + dx²−y² − (dxz + dyz)/2 − dz² is −0.01, with z along the axis of Vzz. These counts move charge from anions to cations, so they compare only between sites with like neighbours, and to about 0.03 electron. A positive imbalance makes Vzz more positive, but uneven p orbitals, which aren't counted, often outweigh it.", "The isomer shift is against a source in Pt, from the density at the nucleus by a straight line that is fitted to the measured shifts of 12 sites. It misses those by nearly a fifth of their range, so the shift isn't given as a value."]}, "run_times": {"this_property": ["r²SCAN+rVV10 single point with electric field gradients (12 atoms, 9×9×9 k-mesh): 82 s on 16 vCPUs (Intel Xeon).", "r²SCAN+rVV10 single point with electric field gradients on a coarser k-mesh as a check (12 atoms, 288 k-points): 87 s on 4 vCPUs (Intel Xeon).", "r²SCAN+rVV10 single point (12 atoms, 288 k-points): 24 s on 16 vCPUs (AMD EPYC).", "Together these used 34 vCPU-minutes."]}}